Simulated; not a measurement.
{"formula": "HfRuTe", "space_group": "F-43m", "property": "orbital make-up of the electronic states", "method": {"name": "r²SCAN, with Löwdin's projections of the states", "program": "our DFT code", "known_error": "In our tests on 61 crystals, our DFT code and VASP agreed within 0.05 eV on a centre and 1 point on a share nine times in ten, but another choice of orbitals often changes a share by 10 to 60% of itself, and typically moves a centre by 0.1 eV, or by 0.3 for an early metal's d and 0.7 for a metal's p."}, "notes": ["Our DFT code projects the states on free atoms' orbitals, made orthogonal by Löwdin's method, and our own script averages over energy, so counts and shares are approximate.", "A shell's centre is the mean energy of the middle 80% of its filled states, over all its element's atoms, and its marks are the means around their 10% and 90% points. Its count includes its share of the bonds, so a formally empty shell has one too.", "Energies are from the valence-band top, and states are counted down to −12 eV, or −17 for Hf 5d, Te 5s and Te 5p. A shell may have gaps between its marks, so its centre is a mean and needn't be a level. Weight in a distant band can pull a mark far out, and the centre too.", "The shares of the highest filled and the lowest empty state are means over any states that are degenerate with them. Those within 0.3 eV can differ, since a flatter band nearby can outweigh that state.", "These states are calculated without spin–orbit coupling, which would split Hf 5d and Te 5p."], "caution": "Some of these results are doubtful; see the notes after them.", "values": {"filled_shells": {"Hf 5d": {"electrons_per_atom": 3.0, "centre_eV": -2.21, "lower_mark_eV": -6.7, "upper_mark_eV": -0.4}, "Ru 4d": {"electrons_per_atom": 7.6, "centre_eV": -2.02, "lower_mark_eV": -4.7, "upper_mark_eV": -0.7}, "Te 5s": {"electrons_per_atom": 1.6, "centre_eV": -12.67, "lower_mark_eV": -13.0, "upper_mark_eV": -9.9}, "Te 5p": {"electrons_per_atom": 4.1, "centre_eV": -4.69, "lower_mark_eV": -6.1, "upper_mark_eV": -1.2}}, "shares_within_0.3_eV_of_the_valence_band_top_percent": {"Hf 5d": 50, "Ru 4d": 31, "Te 5p": 12, "the rest": 7}, "shares_within_0.3_eV_of_the_conduction_band_bottom_percent": {"Te 5s": 38, "Hf 5d": 7, "Ru 4d": 3, "Te 5p": 1, "the rest": 51}, "shares_of_the_highest_filled_state_percent": {"Hf 5d": 84, "Te 5p": 7, "Ru 4d": 2, "the rest": 6}, "shares_of_the_lowest_empty_state_percent": {"Te 5s": 44, "the rest": 56}}, "structure": {"cell": {"a": 6.261}, "sites": [["Hf", "4a", 0, 0, 0], ["Ru", "4c", 0.25, 0.25, 0.25], ["Te", "4b", 0.5, 0.5, 0.5]], "relaxed_in": "r²SCAN", "starting_structure": "a calculated one from the Alexandria database"}, "ground_state": {"method": "r²SCAN", "program": "our DFT code", "energy_above_hull_meV_per_atom": 65, "magnetic_order": "none"}, "notes_on_the_results": {"notes": ["The rest of the states lies in shells that aren't named, such as most elements' outer s, or in no orbital, as between the atoms. At the conduction-band bottom it is so large that the named shells are a poor description. Most metals' empty p shells aren't projected on, so their neighbours' counts and shares take in part of that weight.", "The remaining notes are on the crystal's structure and ground state.", "In r²SCAN, a gap as narrow as this crystal's is often half the real one, or less."]}, "run_times": {"this_property": ["Our DFT code, r²SCAN single point with density of states (3 atoms, 8×8×8 k-mesh, 15×15×15 k-mesh for the density of states): 12 s on 4 vCPUs (AMD EPYC)."]}}